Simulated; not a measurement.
{"formula": "EuYAl6(BO3)8", "space_group": "C2", "property": "electric field gradients and quadrupole couplings", "method": {"name": "r²SCAN", "program": "dft", "known_error": "In our tests on 74 crystals, none a known magnet or with a U, 83 quadrupole couplings lay typically 10% from the measured ones, but small ones can be far off, and in four salts with nearly degenerate d orbitals Fe's Mössbauer splittings were mostly 1.6 to 3 times too large."}, "notes": ["The gradients are for atoms at rest. Vzz is the tensor's principal value of largest size. A coupling is the size of eQVzz/h, for the isotope's tabulated quadrupole moment Q (Stone, IAEA, INDC(NDS)-0833, 2021). A site's number counts its element's sites in the structure's order.", "Spin–orbit coupling is left out, which can move the gradients at and beside Eu. In our tests it moved some heavy elements' by next to nothing, and Bi's in Bi₂Se₃ by over half.", "The gradients are those of the magnetic state, whose order, uneven filling of the orbitals or slight distortion can give a site a gradient or an asymmetry that the structure's symmetry forbids. Where it makes a site's atoms differ, the largest is given. An NQR line leaves out the hyperfine field of that order, which would split it.", "The remaining notes are on the crystal's structure and ground state.", "r²SCAN puts Eu's filled 4f levels too high, which narrows the gap of a compound of divalent Eu or closes it, and its volume can be 5% too small. It also binds trivalent Eu too weakly, by about 0.6 eV for each Eu atom beyond its usual error, in our test against measurement.", "Beside the open 4f shell of trivalent Ce, Eu or Yb, the gap in r²SCAN usually opens at the 4f levels, and was 4 to 8 times too narrow in our tests on five oxides.", "r²SCAN can choose the wrong magnetic order, or give one to a crystal that really has none."], "caution": "Some of these results are doubtful; see the notes after them.", "structure": {"cell": {"a": 7.258, "b": 9.258, "c": 11.046, "beta": 102.78}, "sites": [["Eu", "2a", 0, -0.0111, 0], ["Y", "2b", 0, 0.4965, 0.5], ["Al", "2a", 0, 0.5602, 0], ["Al", "2b", 0, 0.0563, 0.5], ["Al", "4c", 0.0563, 0.2225, 0.2773], ["Al", "4c", 0.0552, 0.7222, 0.7755], ["B", "4c", 0.1899, 0.28, 0.9709], ["B", "4c", 0.1921, 0.7777, 0.4721], ["B", "4c", 0.2503, 0.0018, 0.75], ["B", "4c", 0.2475, 0.4432, 0.7477], ["O", "4c", 0.0606, 0.6984, 0.3912], ["O", "4c", 0.0617, 0.2006, 0.8893], ["O", "4c", 0.0859, 0.3768, 0.6857], ["O", "4c", 0.0942, 0.8724, 0.193], ["O", "4c", 0.1018, 0.0759, 0.6758], ["O", "4c", 0.1013, 0.5762, 0.1758], ["O", "4c", 0.1581, 0.2052, 0.4543], ["O", "4c", 0.1557, 0.7116, 0.9551], ["O", "4c", 0.1818, 0.4268, 0.9829], ["O", "4c", 0.1874, 0.9245, 0.4846], ["O", "4c", 0.2503, 0.0921, 0.2493], ["O", "4c", 0.2496, 0.8524, 0.7502]], "relaxed_in": "r²SCAN", "starting_structure": "a calculated one from the Materials Project"}, "values": {"sites": {"Eu": {"Vzz_1e21_V_per_m2": null}, "Y": {"Vzz_1e21_V_per_m2": -5.48, "asymmetry": 0.05}, "Al1": {"Vzz_1e21_V_per_m2": 0.43, "asymmetry": 0.25, "Vzz_axis": "at 73° to its shortest bond (to O)", "isotope": "27Al", "quadrupole_coupling_size_MHz": 1.53, "highest_NQR_line_MHz": 0.454}, "Al2": {"Vzz_1e21_V_per_m2": -0.39, "asymmetry": 0.82, "Vzz_axis": "at 44° to its shortest bond (to O)", "isotope": "27Al", "quadrupole_coupling_size_MHz": 1.38, "highest_NQR_line_MHz": 0.377}, "Al3": {"Vzz_1e21_V_per_m2": -0.36, "asymmetry": 0.54, "Vzz_axis": "at 39° to its shortest bond (to O)", "isotope": "27Al", "quadrupole_coupling_size_MHz": 1.28, "highest_NQR_line_MHz": 0.366}, "Al4": {"Vzz_1e21_V_per_m2": -0.55, "asymmetry": 0.15, "Vzz_axis": "at 20° to its shortest bond (to O)", "isotope": "27Al", "quadrupole_coupling_size_MHz": 1.95, "highest_NQR_line_MHz": 0.583}, "B1": {"Vzz_1e21_V_per_m2": 2.79, "asymmetry": 0.11, "isotope": "11B", "quadrupole_coupling_size_MHz": 2.74, "highest_NQR_line_MHz": 1.37}, "B2": {"Vzz_1e21_V_per_m2": 2.84, "asymmetry": 0.07, "isotope": "11B", "quadrupole_coupling_size_MHz": 2.78, "highest_NQR_line_MHz": 1.39}, "B3": {"Vzz_1e21_V_per_m2": 2.97, "asymmetry": 0.0, "isotope": "11B", "quadrupole_coupling_size_MHz": 2.92, "highest_NQR_line_MHz": 1.46}, "B4": {"Vzz_1e21_V_per_m2": 2.83, "asymmetry": 0.08, "isotope": "11B", "quadrupole_coupling_size_MHz": 2.77, "highest_NQR_line_MHz": 1.39}, "O1": {"Vzz_1e21_V_per_m2": -6.25, "asymmetry": 0.99, "isotope": "17O", "quadrupole_coupling_size_MHz": 3.87, "highest_NQR_line_MHz": 1.02}, "O2": {"Vzz_1e21_V_per_m2": -6.2, "asymmetry": 0.95, "isotope": "17O", "quadrupole_coupling_size_MHz": 3.84, "highest_NQR_line_MHz": 1.02}, "O3": {"Vzz_1e21_V_per_m2": -6.57, "asymmetry": 0.88, "isotope": "17O", "quadrupole_coupling_size_MHz": 4.07, "highest_NQR_line_MHz": 1.1}, "O4": {"Vzz_1e21_V_per_m2": -6.6, "asymmetry": 0.96, "isotope": "17O", "quadrupole_coupling_size_MHz": 4.08, "highest_NQR_line_MHz": 1.09}, "O5": {"Vzz_1e21_V_per_m2": -8.46, "asymmetry": 0.64, "isotope": "17O", "quadrupole_coupling_size_MHz": 5.24, "highest_NQR_line_MHz": 1.47}, "O6": {"Vzz_1e21_V_per_m2": -8.71, "asymmetry": 0.65, "isotope": "17O", "quadrupole_coupling_size_MHz": 5.39, "highest_NQR_line_MHz": 1.51}, "O7": {"Vzz_1e21_V_per_m2": -6.36, "asymmetry": 0.84, "isotope": "17O", "quadrupole_coupling_size_MHz": 3.94, "highest_NQR_line_MHz": 1.07}, "O8": {"Vzz_1e21_V_per_m2": 5.71, "asymmetry": 0.94, "isotope": "17O", "quadrupole_coupling_size_MHz": 3.53, "highest_NQR_line_MHz": 0.944}, "O9": {"Vzz_1e21_V_per_m2": -6.48, "asymmetry": 0.9, "isotope": "17O", "quadrupole_coupling_size_MHz": 4.01, "highest_NQR_line_MHz": 1.08}, "O10": {"Vzz_1e21_V_per_m2": -6.47, "asymmetry": 0.89, "isotope": "17O", "quadrupole_coupling_size_MHz": 4.0, "highest_NQR_line_MHz": 1.08}, "O11": {"Vzz_1e21_V_per_m2": -6.12, "asymmetry": 0.87, "isotope": "17O", "quadrupole_coupling_size_MHz": 3.79, "highest_NQR_line_MHz": 1.02}, "O12": {"Vzz_1e21_V_per_m2": -8.21, "asymmetry": 0.66, "isotope": "17O", "quadrupole_coupling_size_MHz": 5.08, "highest_NQR_line_MHz": 1.42}}}, "ground_state": {"method": "r²SCAN", "program": "dft", "energy_above_hull_meV_per_atom": 0, "magnetic_order": "ferromagnetic", "kind_of_order_is_decided_in_this_method": false}, "notes_on_the_results": {"notes": ["In 10²¹ V/m², Vzz comes out as −9.3 (asymmetry 0.14) at Eu. That isn't given as a value, since the f shell isn't half full, and this calculation can't be relied on for which of its orbitals are filled.", "By Löwdin's projections, Al1's p orbital along the axis of Vzz holds 0.39 electrons, and the two across it 0.41 each on average; Al2's p orbital along the axis of Vzz holds 0.42 electrons, and the two across it 0.39 each on average; Al4's p orbital along the axis of Vzz holds 0.41 electrons, and the two across it 0.40 each on average. These counts move charge from anions to cations, so they compare only between sites with like neighbours, and to about 0.03 electron. In our tests an imbalance of under 0.2 electron followed the gradient poorly.", "Where the asymmetry is near 1, Vzz's sign and axis say little.", "The remaining notes are on the crystal's structure and ground state.", "Its Eu has a moment of about 6 μB, which marks it as trivalent, or nearly so. The real trivalent ion has no moment in its ground state, since its orbital moment, which is left out here, cancels its spin. r²SCAN also puts its one empty majority-spin 4f level at or just above the Fermi level, which closes any real gap or makes it far too narrow.", "The magnetic order is undecided, since the lowest states are too close to rank with confidence."]}, "run_times": {"this_property": ["r²SCAN single point with electric field gradients (40 atoms, 120 k-points, spin-polarised): 2.7 min on 16 vCPUs (Intel Xeon).", "r²SCAN single point (40 atoms, 120 k-points, spin-polarised): 82 s on 16 vCPUs (AMD EPYC).", "Together these used 65 vCPU-minutes."]}}